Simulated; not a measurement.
{"formula": "Ba3Y2WO9", "space_group": "Immm", "property": "band gap under pressure", "method": {"name": "r²SCAN, from cells of slightly less and more volume with the shape and atoms relaxed, at 0 K", "program": "dft", "known_error": "In our tests of r²SCAN on nine mostly stiff crystals without moments, the gap's dE/d ln V was on average 1.0 eV from the measured one and its dE/dP 7 meV per GPa, though a soft crystal's error per GPa can be many times that."}, "notes": ["The slopes leave out spin–orbit coupling, which can change them.", "The remaining notes are on the crystal's structure and ground state.", "The gap in r²SCAN is typically 20 to 30% too narrow, by our tests."], "caution": "Some of these results are doubtful; see the notes after them.", "structure": {"cell": {"a": 6.032, "b": 8.546, "c": 18.089}, "sites": [["Ba", "4g", 0, 0.2364, 0], ["Ba", "8l", 0, 0.2596, 0.3387], ["Y", "2b", 0, 0.5, 0.5], ["Y", "2c", 0.5, 0.5, 0], ["Y", "4i", 0, 0, 0.172], ["W", "4j", 0.5, 0, 0.3348], ["O", "4h", 0, 0.2464, 0.5], ["O", "8l", 0, 0.2731, 0.1695], ["O", "8m", 0.2497, 0, 0.0897], ["O", "8m", 0.2705, 0, 0.2608], ["O", "8m", 0.2749, 0, 0.4106]], "relaxed_in": "r²SCAN", "starting_structure": "a calculated one from the Materials Project"}, "values": {"gap_slope_with_pressure_meV_per_GPa": -29.5, "gap_slope_with_log_volume_eV": 3.9, "least_direct_gap_slope_with_log_volume_eV": 3.93, "hydrostatic_bulk_modulus_GPa": 132}, "ground_state": {"method": "r²SCAN", "program": "dft", "energy_above_hull_meV_per_atom": 13, "band_gap_eV": 2.42, "band_gap_with_spin_orbit_eV": 2.38, "magnetic_order": "none"}, "notes_on_the_results": {"notes": ["With 2% less and more volume (steps of 0.02 in ln V), and the shape and atoms relaxed, the pressure changes by +2.77 and −2.52 GPa, which is a bulk modulus of 132 GPa. Each 1% of volume changes a by 0.33%, b by 0.34% and c by 0.33%.", "The r²SCAN gap changes by −79 meV when squeezed and by +77 meV when stretched, so dE/d ln V is 3.90 eV and dE/dP is −29.5 meV per GPa.", "The least direct gap changes by −80 meV when squeezed and by +78 meV when stretched, so its dE/d ln V is 3.93 eV and its dE/dP is −29.7 meV per GPa.", "A small strain leads to a lower energy, so the structure may be unstable, and these results are for it with its symmetry kept.", "The remaining notes are on the crystal's structure and ground state.", "The crystal lies 13 meV per atom above another structure of this formula, one built by analogy with a form of Ba₃Lu₂MoO₉, in space group P-3m1."]}, "run_times": {"this_property": ["r²SCAN relaxation in a fixed cell, 6 runs (30 atoms, 72 k-points): from 10 s (1 step) to 82 s (6 steps) on 16 vCPUs, summing to 4.0 min.", "r²SCAN single point with band energies, 3 runs (30 atoms, 24 k-points, bands at 27 k-points): 14 to 35 s each on 16 vCPUs (Intel Xeon), summing to 73 s.", "Together these used 83 vCPU-minutes."]}}